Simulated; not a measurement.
{"formula": "HfCrIn5", "space_group": "P4/mmm", "property": "orbital make-up of the electronic states", "method": {"name": "r²SCAN, with Löwdin's projections of the states", "program": "our DFT code", "known_error": "In our tests on 61 crystals, our DFT code and VASP agreed within 0.05 eV on a centre and 1 point on a share nine times in ten, but another choice of orbitals often changes a share by 10 to 60% of itself, and typically moves a centre by 0.1 eV, or by 0.3 for an early metal's d and 0.7 for a metal's p."}, "notes": ["Our DFT code projects the states on free atoms' orbitals, made orthogonal by Löwdin's method, and our own script averages over energy, so counts and shares are approximate.", "A shell's centre is the mean energy of the middle 80% of its filled states, over all its element's atoms, and its marks are the means around their 10% and 90% points. Its count includes its share of the bonds, so a formally empty shell has one too.", "Energies are from the Fermi level, and states are counted down to −17 eV. A shell may have gaps between its marks, so its centre is a mean and needn't be a level. Weight in a distant band can pull a mark far out, and the centre too.", "Densities of states are of both spins, and are converged to about 5%, except beside narrow peaks and in dips. Those at the Fermi level are averaged over about 0.1 eV, so beside a steep edge they take in its tail.", "The rest of the states lies in shells that aren't named, such as most elements' outer s, or in no orbital, as between the atoms. Most metals' empty p shells aren't projected on, so their neighbours' counts and shares take in part of that weight.", "These states are calculated without spin–orbit coupling, which would split Hf 5d and In 5p.", "The remaining notes are on the crystal's structure and ground state.", "r²SCAN puts the magnetic metals Cr, Fe and Co too low in energy beside many of their compounds, so one that has been made can seem unstable, most of all where that element is among its competing phases.", "r²SCAN can give a metal moments that are too large, or that the real one lacks, and can choose the wrong order."], "caution": "The crystal's structure or ground state is in some doubt; see the notes after the results.", "values": {"filled_shells": {"Hf 5d": {"electrons_per_atom": 3.2, "centre_eV": -2.43, "lower_mark_eV": -6.1, "upper_mark_eV": -0.5}, "Cr 3d": {"electrons_per_atom": 5.1, "centre_eV": -2.1, "lower_mark_eV": -3.8, "upper_mark_eV": -0.8}, "In 5s": {"electrons_per_atom": 1.1, "centre_eV": -6.0, "lower_mark_eV": -9.1, "upper_mark_eV": -2.2}, "In 5p": {"electrons_per_atom": 2.1, "centre_eV": -3.65, "lower_mark_eV": -7.9, "upper_mark_eV": -0.9}}, "states_at_the_fermi_level_per_eV_per_atom": 0.35, "mean_states_per_eV_per_atom_in_ranges_from_the_fermi_level": {"−1.5 to 0 eV": 0.43, "−0.3 to 0 eV": 0.36, "0 to 0.3 eV": 0.45, "0 to 1.5 eV": 0.6}, "shares_at_the_fermi_level_percent": {"In 5p": 40, "Hf 5d": 25, "Cr 3d": 18, "In 5s": 12, "the rest": 5}, "states_at_the_fermi_level_per_eV_per_atom_of_its_element": {"Hf 5d": 0.62, "Cr 3d": 0.45, "In 5s": 0.059, "In 5p": 0.2}}, "structure": {"cell": {"a": 4.514, "c": 7.661}, "sites": [["Hf", "1a", 0, 0, 0], ["Cr", "1b", 0, 0, 0.5], ["In", "1c", 0.5, 0.5, 0], ["In", "4i", 0, 0.5, 0.2881]], "relaxed_in": "r²SCAN", "starting_structure": "a guess, made by putting other elements into a known structure and scaling its cell"}, "ground_state": {"method": "r²SCAN", "program": "our DFT code", "energy_above_hull_meV_per_atom": 85, "magnetic_order": "antiferromagnetic", "kind_of_order_is_decided_in_this_method": false}, "notes_on_the_results": {"notes": ["Within 1.5 eV of the Fermi level the density of states, per eV and atom and averaged over about 0.1 eV, is highest (0.81) at +0.95 eV. Within 1.5 eV of the Fermi level it is lowest (0.33) at −1.05 eV.", "The remaining notes are on the crystal's structure and ground state.", "The magnetic order is undecided, since the lowest states are too close to rank with confidence.", "Against the structure on which the magnetic orders were first compared, the lowest one's relaxation strains the crystal by up to 3.7%."]}, "run_times": {"this_property": ["Our DFT code, r²SCAN single point with density of states (14 atoms, 192 k-points, 1,125-point k-mesh for the density of states, spin-polarised): 47 s on 16 vCPUs (AMD EPYC)."]}}